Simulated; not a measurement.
{"formula": "Zn2GeO4", "space_group": "R-3", "property": "electric field gradients and quadrupole couplings", "method": {"name": "r²SCAN", "program": "dft", "known_error": "In our tests on 74 crystals, 83 quadrupole couplings of various elements lay typically 10% from the measured ones, and within 25% four times in five, though small ones can be far off."}, "notes": ["The gradients are for atoms at rest. Vzz is the tensor's principal value of largest size. A coupling is the size of eQVzz/h, for the isotope's tabulated quadrupole moment Q (Stone, IAEA, INDC(NDS)-0833, 2021). A site's number counts its element's sites in the structure's order.", "The remaining notes are on the crystal's structure and ground state.", "A real form can lie above another if it is made at high pressure or temperature. DFT can also misrank two forms, as r²SCAN puts rutile above anatase, and hcp Co above bcc.", "The gap in r²SCAN is typically 20 to 30% too narrow, by our tests."], "caution": "Some of these results are doubtful; see the notes after them.", "structure": {"cell": {"a": 14.25, "c": 9.515}, "sites": [["Zn", "18f", 0.0215, 0.2118, 0.0843], ["Zn", "18f", 0.0244, 0.2153, 0.4172], ["Ge", "18f", 0.0197, 0.2143, 0.7499], ["O", "18f", 0.0026, 0.3279, 0.7484], ["O", "18f", 0.0844, 0.2089, 0.9037], ["O", "18f", 0.0878, 0.2107, 0.5976], ["O", "18f", 0.1015, 0.214, 0.2501]], "relaxed_in": "r²SCAN", "starting_structure": "a measured one from the Crystallography Open Database"}, "values": {"sites": {"Zn1": {"Vzz_1e21_V_per_m2": 1.85, "asymmetry": 0.85, "Vzz_axis": "at 66° to its shortest bond (to O)", "isotope": "67Zn", "quadrupole_coupling_size_MHz": 5.45, "highest_NQR_line_MHz": 1.48}, "Zn2": {"Vzz_1e21_V_per_m2": 2.06, "asymmetry": 0.73, "Vzz_axis": "at right angles to c", "isotope": "67Zn", "quadrupole_coupling_size_MHz": 6.07, "highest_NQR_line_MHz": 1.68}, "Ge": {"Vzz_1e21_V_per_m2": 1.84, "asymmetry": 0.61, "isotope": "73Ge", "quadrupole_coupling_size_MHz": 8.7, "highest_NQR_line_MHz": 1.4}, "O1": {"Vzz_1e21_V_per_m2": -9.43, "asymmetry": 0.94, "isotope": "17O", "quadrupole_coupling_size_MHz": 5.84, "highest_NQR_line_MHz": 1.56}, "O2": {"Vzz_1e21_V_per_m2": -9.2, "asymmetry": 0.96, "isotope": "17O", "quadrupole_coupling_size_MHz": 5.7, "highest_NQR_line_MHz": 1.52}, "O3": {"Vzz_1e21_V_per_m2": -9.37, "asymmetry": 0.93, "isotope": "17O", "quadrupole_coupling_size_MHz": 5.8, "highest_NQR_line_MHz": 1.55}, "O4": {"Vzz_1e21_V_per_m2": -9.34, "asymmetry": 0.79, "isotope": "17O", "quadrupole_coupling_size_MHz": 5.78, "highest_NQR_line_MHz": 1.58}}}, "ground_state": {"method": "r²SCAN", "program": "dft", "energy_above_hull_meV_per_atom": 8, "magnetic_order": "none"}, "notes_on_the_results": {"notes": ["Where the asymmetry is near 1, Vzz's sign and axis say little.", "The remaining notes are on the crystal's structure and ground state.", "The crystal lies 8 meV per atom above another structure of this formula, one from Alexandria in space group P4_122."]}, "run_times": {"this_property": ["r²SCAN single point with electric field gradients (42 atoms, 80 k-points): 13 s on 16 vCPUs (AMD EPYC)."]}}